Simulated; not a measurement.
{"formula": "SrLaCuS3", "space_group": "Pnma", "property": "lattice thermal conductivity", "of": {"temperature_K": 300}, "method": {"name": "the phonons' Boltzmann equation with three-phonon, four-phonon and isotope scattering, and wave-like tunnelling between branches, on forces from r²SCAN", "program": "The DFT code, phono3py 4.13 and FourPhonon 1.3, with our own scripts for the force constants", "known_error": "In our test of r²SCAN near 300 K on 44 crystals that are bonded in three dimensions, it lay typically 13% above single crystals' measured values and 50% above polycrystals', and one in ten was off by a factor of 2."}, "notes": ["The crystal is taken as perfectly ordered, and any mixing of its elements on one kind of site, as in a solid solution, would usually lower the conductivity, and greatly if their masses differ widely.", "The conductivity is a mean over directions, for the perfect lattice as it is at 0 K, whether or not that survives to this temperature.", "The force constants were fitted to the forces in 58 randomly displaced supercells, with Born charges found by perturbation theory with r²SCAN.", "The strongest bonds set the cubic forces' share, which says little of a loosely held atom.", "The carriers' medians are weighted by the heat that each mode carries, and that of the free path needn't be the product of the other two. These medians follow whichever modes still carry the heat, so more scattering can raise them.", "Branches are counted from the lowest at each wavevector.", "The phonons' mesh has 275 wavevectors, and a listed mode's share of the heat is that of all its equivalent wavevectors together. The modes nearest Γ also stand for the longer waves that the mesh misses, so their shares, and those of the lowest frequencies, depend on the mesh.", "Tunnelling between branches is in the conductivity, and is left out of the shares of the heat and of the medians.", "An element's sites are numbered in the order in which the structure lists them.", "Wavevectors q are in the reciprocal axes of the conventional cell.", "The remaining notes are on the crystal's structure and ground state.", "r²SCAN puts Cu's and Ag's filled d levels too high, so such a compound's gap is typically 0.6 to 1.1 eV too narrow, and can close."], "caution": "The crystal's structure or ground state is in some doubt; see the notes after the results.", "values": {"conductivity_W_per_m_K": 2.3, "conductivity_by_axis_W_per_m_K": {"a": 2.1, "b": 2.8, "c": 2.0}, "isotopically_pure_conductivity_W_per_m_K": 2.3, "conductivity_in_100_nm_grains_W_per_m_K": 1.7, "conductivity_by_axis_within_one_100_nm_grain_W_per_m_K": {"a": 1.6, "b": 2.2, "c": 1.4}, "frequency_below_which_heat_is_carried_in_100_nm_grains_cm-1": {"50%": 54, "90%": 114}, "percent_of_heat_by_the_lowest_three_branches_in_100_nm_grains": 55, "lattice_thermal_diffusivity_mm2_per_s": 1.3, "isochoric_heat_capacity_MJ_per_m3_K": 1.73, "heat_carriers": {"median_free_path_nm": 26, "median_speed_km_per_s": 2.5, "median_lifetime_ps": 9.6, "percent_of_heat_capacity_that_carries_half_the_heat": 0.83}, "frequency_below_which_heat_is_carried_cm-1": {"50%": 46, "90%": 95}, "percent_of_heat_by_frequency_cm-1": {"0 to 40": 35, "40 to 60": 31, "60 to 80": 19, "80 to 100": 6, "100 to 120": 3, "120 to 140": 3, "over 140": 3}, "percent_of_heat_by_branch": {"1": 21, "2": 18, "3": 25, "4": 4, "5": 6, "6": 3, "7 to 72": 23}, "modes_that_carry_the_most_heat": [{"branch": 3, "at": "q = (0, 0, 1/5)", "equivalent_wavevectors": 2, "frequency_cm-1": 27, "speed_km_per_s": 4.6, "lifetime_ps": 39, "percent_of_heat": 3.5}, {"branch": 3, "at": "q = (1/5, 0, 0)", "equivalent_wavevectors": 2, "frequency_cm-1": 30, "speed_km_per_s": 4.9, "lifetime_ps": 29, "percent_of_heat": 3.2}, {"branch": 3, "at": "q = (1/5, 1/11, 0)", "equivalent_wavevectors": 4, "frequency_cm-1": 45, "speed_km_per_s": 4.5, "lifetime_ps": 17, "percent_of_heat": 3.2}, {"branch": 3, "at": "q = (1/5, 0, 1/5)", "equivalent_wavevectors": 4, "frequency_cm-1": 42, "speed_km_per_s": 4.8, "lifetime_ps": 17, "percent_of_heat": 3.1}, {"branch": 3, "at": "q = (1/5, 1/11, 1/5)", "equivalent_wavevectors": 8, "frequency_cm-1": 53, "speed_km_per_s": 4.3, "lifetime_ps": 9.7, "percent_of_heat": 2.8}, {"branch": 3, "at": "q = (0, 1/11, 0)", "equivalent_wavevectors": 2, "frequency_cm-1": 37, "speed_km_per_s": 4.9, "lifetime_ps": 19, "percent_of_heat": 2.8}, {"branch": 3, "at": "q = (0, 1/11, 1/5)", "equivalent_wavevectors": 4, "frequency_cm-1": 46, "speed_km_per_s": 4.7, "lifetime_ps": 10, "percent_of_heat": 2.0}, {"branch": 1, "at": "q = (1/5, 1/11, 1/5)", "equivalent_wavevectors": 8, "frequency_cm-1": 28, "speed_km_per_s": 2.5, "lifetime_ps": 19, "percent_of_heat": 1.9}], "heat_capacity_weighted_anharmonic_linewidth_percent_of_frequency": 2.8, "cubic_forces_at_classical_thermal_displacements_percent_of_harmonic": 20, "four_phonon_percent_of_heat_carrying_phonons_scattering": 6, "tunnelling_percent_of_conductivity": 10}, "structure": {"cell": {"a": 11.231, "b": 4.118, "c": 11.628}, "sites": [["Sr", "4c", 0.1804, 0.25, 0.0088], ["La", "4c", 0.0114, 0.25, 0.6826], ["Cu", "4c", 0.2549, 0.25, 0.2893], ["S", "4c", 0.1173, 0.25, 0.4415], ["S", "4c", 0.2768, 0.25, 0.6967], ["S", "4c", 0.4476, 0.25, 0.3592]], "relaxed_in": "r²SCAN", "starting_structure": "a calculated one from the Materials Project"}, "ground_state": {"method": "r²SCAN", "program": "dft", "energy_above_hull_meV_per_atom": 0, "magnetic_order": "none"}, "notes_on_the_results": {"notes": ["The conductivity would be 6% higher without four-phonon scattering, and unchanged in the relaxation-time approximation.", "Our own correction for the longest sound waves, which phono3py's mesh samples poorly, gives 13% of the conductivity.", "The grains' walls are taken to scatter every phonon. The conductivity in grains includes 0.23 W/(m K) of tunnelling, which was calculated again with the walls' scattering added to the modes' widths. The values by axis within one grain include tunnelling.", "Tunnelling isn't calculated again for the mean values without four-phonon scattering and with one isotope of each element, but is held at 0.23 W/(m K).", "By the fitted force constants, the lowest optical mode at Γ is 60 cm⁻¹, moving the atoms mostly along b, with 77% of its kinetic energy on La and 19% on S (12% on S1); and the lowest mode of the waves that double the cell, at q = (1/2, 0, 0), is 37 cm⁻¹, moving the atoms mostly along b, with 40% of its kinetic energy on La, 22% on S, 20% on Sr and 17% on Cu. Under 40 cm⁻¹ the fit can be off by tens of cm⁻¹, and can hide a weak instability. A mode can be low because its atoms are heavy, so these shares needn't show which atom is held most loosely.", "A separate calculation of its harmonic spectrum, by frozen waves, found no imaginary mode at its own wavevectors.", "The remaining notes are on the crystal's structure and ground state.", "Learned potentials relaxed some other structures of this formula and put them higher, and DFT didn't calculate them, so one may still be lower."]}, "run_times": {"this_property": ["Drawing of randomly displaced supercells: 1 s on 4 vCPUs (Intel Xeon).", "r²SCAN single point, 62 runs: from 19 s (72 atoms, 2×2×2 k-mesh) to 78 s (120 atoms, 2×2×2 k-mesh) on 16 vCPUs (AMD EPYC), summing to 36 min.", "r²SCAN DFPT permittivity and Born charges with their ground state (24 atoms, 40 k-points, further k-points of its own for the field's response): 1.9 min on 16 vCPUs (AMD EPYC).", "phono3py and FourPhonon, phonon Boltzmann transport with three-phonon scattering and randomly sampled four-phonon processes, after a fit of force constants to given forces (24 atoms, 275 three-phonon q-points): 5.3 min on 16 vCPUs (AMD EPYC).", "Together these used 12 vCPU-hours."]}}